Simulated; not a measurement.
{"formula": "BaSi2O5", "space_group": "C2/c", "property": "point defect", "of": {"defect": "P on Si's site", "site": ["Si", "8f", 0.0664, 0.1069, 0.7711]}, "method": {"name": "r²SCAN supercell at one k-point, searched from several starting structures in PBEsol, corrected for its size, and set against HSE06's band edges", "program": "VASP 6.6.1, with our DFT code for the band edges and the permittivity, and pydefect 0.10.1 for the correction", "known_error": "Twenty donors' levels were 0.15 eV from measured ones on average, but the seven deeper than 0.1 eV were 0.4 off and the worst 1.4; formation energies were 0.5 eV off for Schottky and Frenkel pairs, nearly all in halides, and a like calculation of neutral oxygen vacancies was 0.8 eV off."}, "notes": ["The remaining notes are on the crystal's structure and ground state.", "The gap in r²SCAN is typically 20 to 30% too narrow, by our tests."], "caution": "Some of these results are doubtful; see the notes after them.", "structure": {"cell": {"a": 23.231, "b": 4.657, "c": 13.655, "beta": 97.53}, "sites": [["Ba", "4a", 0, 0, 0], ["Ba", "8f", 0.1638, 0.4523, 0.4362], ["Si", "8f", 0.0664, 0.1069, 0.7711], ["Si", "8f", 0.1022, 0.4116, 0.1504], ["Si", "8f", 0.237, 0.3758, 0.1795], ["O", "4e", 0, 0.77, 0.25], ["O", "8f", 0.0705, 0.4665, 0.5498], ["O", "8f", 0.0693, 0.1217, 0.1807], ["O", "8f", 0.0864, 0.0064, 0.3789], ["O", "8f", 0.1077, 0.3792, 0.7476], ["O", "8f", 0.1687, 0.322, 0.1355], ["O", "8f", 0.2297, 0.0072, 0.9061], ["O", "8f", 0.2369, 0.4354, 0.7806]], "relaxed_in": "r²SCAN", "starting_structure": "a measured one from the Crystallography Open Database"}, "values": {"host_band_gap_eV": 6.57, "stable_charges": null, "transition_levels": [{"charges": "+1/0", "above_valence_band_eV": null, "below_conduction_band_eV": null}, {"charges": "0/-1", "above_valence_band_eV": null, "below_conduction_band_eV": null}], "formation_energy_with_fermi_level_at_valence_band_top_eV": {"+1": -2.68, "0": null, "-1": 7.34}, "formation_energy_with_fermi_level_in_mid_gap_eV": 0.6, "growth_for_these_energies": {"favours_the_defect": "most", "chemical_potentials_from_elements_at_0_K_eV": {"P": -0.04, "Si": -1.39}, "in_equilibrium_with": ["solid SiO₂ from the Materials Project", "solid BaP₁₀ from the Materials Project", "solid Ba₃(PO₄)₂ from the Materials Project"]}, "unpaired_electrons": {"+1": 0, "0": 1, "-1": 0}}, "ground_state": {"method": "r²SCAN", "program": "our DFT code", "energy_above_hull_meV_per_atom": 0, "magnetic_order": "none"}, "notes_on_the_results": {"notes": ["Charges from +1 to −1 were calculated, in a supercell of 96 atoms whose images lie 9.3 Å apart. There, at one mean-value k-point, away from Γ, VASP relaxed 14 defect structures with PBEsol, and then, with r²SCAN, the best at each charge that the defect held. A relaxation stops, often at its first step in the second functional, once it is predicted to gain under 4 meV more in the first or 8 meV in the second, and that gain is counted. One that runs out of steps may have up to 50 meV left. The size correction (after Kumagai and Oba) uses a static permittivity of 6.7 to 9.2 by axis. Of three sites it is on the one that is lowest at a charge of +1, by 0.01 and 0.04 eV in PBEsol. Its other charges were started only there, and on another site its levels may differ.", "Aligned by the mean electrostatic potential, HSE06's valence-band top lies 0.81 eV below r²SCAN's, and its conduction-band bottom 0.31 eV above r²SCAN's, whose gap is 5.45 eV with the supercell's settings. Unless it is said below, a deep level stays put while those edges move, so its depth changes by that edge's shift.", "The charges' crossing (+1/−1) lies 5.01 eV above the valence-band top.", "At a charge of +1, it has 4 O at 1.48 to 1.56 Å, where Si had 4 O at 1.58 to 1.65 Å. At a charge of −1, it has 3 O at 1.56 to 1.66 Å, where Si had 4 O at 1.58 to 1.65 Å (of which 1 O is now 2.48 Å away), and lies 0.4 Å off the site, and one O atom has moved 1.0 Å off its site. At a charge of 0 the defect has the localised electron. 31% of its orbital is on one P, with 54% in all on two O nearby. The P's 4 bonds to O, of 1.48 to 1.56 Å, lengthen by between 0.05 and 0.24 Å. At one O, the angle between its two bonds closes from 139° to 125°.", "The following capture's numbers are only for information, and aren't settled, since the energy of one of its two charges isn't. At a charge of 0 the defect can capture a hole from the valence-band top, which frees 4.80 eV. The atoms then move, by 5.3 amu^½ Å in mass-weighted distance, and give 3.44 eV to phonons, so the emission peaks at 1.37 eV. Of that relaxation, 0.43 eV is the correction for the cell's size, mostly for the ions' polarisation beyond it. The motion and its forces are only those within the cell. By the forces that set off that motion, the phonons' mean energy is 59 meV, and so the Huang–Rhys factor is 58. That makes the band 1.06 eV wide at half its height in the cold, and 1.18 eV at 300 K. The two states' parabolas cross 0.14 eV up, which is the classical barrier to capture without light. Any error in HSE06's gap passes into these energies.", "At a charge of 0 the electron is loosely trapped. In our tests such ones came out up to 1.1 eV deeper than in HSE06, so that charge's energy and levels aren't settled.", "These numbers aren't settled, and are only for information. The charges that came out stable are +1, 0 and −1. With the Fermi level at the valence-band top, the formation energy came out at 2.12 eV at a charge of 0. A localised carrier's energy is from an orbital of the distorted cell without it, and moves with its band edge from r²SCAN to HSE06. Counted from the valence-band top, the runs put the level (+1/0) at 4.80 eV and the level (0/−1) at 5.22 eV.", "O₂ is taken as no richer than at 1000 K and 1 bar, and all else is at 0 K. With the Fermi level less than 2.68 eV above the valence-band top its energy is below zero, so it would form until it had pushed the Fermi level back.", "Only the nearest neighbours are listed, so longer bonds may be left out. HSE06 often makes so wide a gap too narrow, by a few tenths of an eV or, in the widest, by over 2 eV, so levels may lie further from one edge or both than is given, and one just inside the true gap may be missed. The edges' error also passes into the formation energies of charged states, and of those with a shallow or localised carrier.", "Another form of this crystal is 5 meV per atom lower, so this one may be unstable to a distortion that this supercell can't hold."]}, "run_times": {"this_property": ["Our DFT code, r²SCAN single point (48 atoms, 15 k-points): 13 s on 16 vCPUs (AMD EPYC).", "Our DFT code, HSE06 single point (48 atoms, 10 k-points): 2.6 min on 32 vCPUs (AMD EPYC).", "Our DFT code, r²SCAN single point with band energies (48 atoms, 48 k-points, bands at 4 k-points): 21 s on 16 vCPUs (AMD EPYC).", "Our DFT code, r²SCAN DFPT Γ-point phonons, permittivity and Born charges with their ground state (48 atoms, 15 k-points, further k-points of its own for the field's response): 2.3 min on 16 vCPUs (AMD EPYC).", "pydefect, finite-size charge corrections, 18 runs: 2 to 4 s each on 4 vCPUs, summing to 47 s.", "Its runs, timed or not, include those on the perfect crystal, and any on an element, but not those behind its hull of competing phases."]}}